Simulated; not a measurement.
{"formula": "Ge8Te7Se", "space_group": "R3m", "property": "phonon-limited carrier mobility", "of": {"carriers": "electrons"}, "method": {"name": "Iterated Boltzmann equation with all phonons and electron–phonon matrix elements in PBEsol at the structure given, dipoles and quadrupoles included, on bands that our own script fitted to HSE06's, with spin–orbit coupling in the bands but not in the permittivities", "program": "ABINIT 10.8.3, and our DFT code for HSE06's bands", "known_error": "It leaves out defects, dopants, polarons and two-phonon scattering, and our tests, in which ten mobilities came out 0.7 to 3.2 times those measured, had no crystal with so narrow a gap."}, "notes": ["The mobility is the ordered model's. Order can split the bands' edges, and scattering by disorder is left out, so the disordered alloy's may be several times lower.", "The conductivity mass is the harmonic mean over three axes.", "The permittivities are PBEsol's, with its gap widened by 0.30 eV, as much as HSE06 widens it between PBEsol's edges. 1/ε∞ − 1/ε₀, together with the polar phonons' energy, sets how strongly those of long wavelength scatter. The polar phonons that scatter most may lie below the highest. At shorter wavelengths the scattering keeps more of PBEsol's own screening.", "Values without an axis are means over directions."], "caution": "Some of these results are doubtful; see the notes after them.", "structure": {"cell": {"a": 8.284, "c": 21.624}, "sites": [["Ge", "3a", 0, 0, 0], ["Ge", "3a", 0, 0, 0.4993], ["Ge", "9b", 0.1585, 0.8415, 0.8318], ["Ge", "9b", 0.1654, 0.8346, 0.334], ["Te", "3a", 0, 0, 0.2663], ["Te", "9b", 0.1665, 0.8335, 0.0991], ["Te", "9b", 0.1666, 0.8334, 0.5991], ["Se", "3a", 0, 0, 0.7716]], "relaxed_in": "r²SCAN+rVV10", "starting_structure": "an ordered model of a disordered alloy, made by putting other elements into a structure from the Materials Project or the Crystallography Open Database and relaxing it with the learned potential PET-OMat"}, "values": {"drift_mobility_300K_cm2_per_V_s": 780, "drift_mobility_by_axis_300K_cm2_per_V_s": {"a": 480, "c": 1400}, "weighted_mobility_300K_cm2_per_V_s": 110, "diffusion_coefficient_300K_cm2_per_s": 20, "momentum_relaxation_time_300K_fs": 98, "acoustic_branches_share_of_resistance_to_nearest_5_percent": null, "conductivity_mass_300K_in_electron_masses": 0.22, "conductivity_mass_by_axis_300K_in_electron_masses": {"a": 0.46, "c": 0.11}, "density_of_states_mass_of_all_valleys_300K_in_electron_masses": 0.27, "effective_density_of_states_300K_1e19_per_cm3": 0.35, "modelled_seebeck_coefficient_at_1e18_per_cm3_300K_microvolt_per_K": -290, "modelled_highest_power_factor_300K_microwatt_per_cm_K2": 14, "electronic_permittivity": 28.9, "static_permittivity": 55.9, "highest_phonon_energy_meV": 23}, "ground_state": {"method": "r²SCAN+rVV10", "program": "our DFT code", "energy_above_hull_meV_per_atom": 37, "magnetic_order": "none"}, "notes_on_the_results": {"notes": ["Along at least one direction, the mobility isn't converged.", "The electrons lie in one valley at Γ.", "The acoustic phonons (the three lowest branches) cause about 15% of the resistance, as found by a run with them alone, though its mesh may be too coarse for that to hold.", "The Seebeck coefficient and the power factor are from a model with these carriers alone, in which the conductivity is a power of the energy, fitted to the Boltzmann equation's solution. The power factor is the highest within the doping that the model covers, at about 5 × 10¹⁸ per cm³. The model leaves out scattering by dopants, screening by their carriers, and phonon drag. In our tests on 19 samples of seven crystals, within the doping that it covers, the model gave 0.3 to 1.4 times the measured Seebeck coefficients, and typically 0.8 times. It gave 1.2 to 6 times four measured power factors.", "With PBEsol's own bands (conductivity mass 0.24 mₑ) and electronic permittivity (33.7), the mobility would be about the same. With a third as many wavevectors for the carriers, the mobility is 21% higher, so a finer mesh would probably lower it further. That is for the mean. The coarser mesh gives 550 in the basal plane and 1,700 along c, so the mobility isn't converged along c. That coarser mesh, or one like it, gave the acoustic phonons' share and the values on PBEsol's own bands, which may be far off, so the share isn't among the values.", "The carriers' mesh leaves some of these values rough, and a second run, on a finer one, gave no result that could be used.", "The remaining notes are on the crystal's structure and ground state.", "In r²SCAN+rVV10, a gap as narrow as this crystal's is often half the real one, or less."]}, "run_times": {"this_property": ["ABINIT, PBEsol search for band valleys with its ground state (16 atoms, bands with spin–orbit coupling): 2.9 h on 32 vCPUs (Intel Xeon).", "ABINIT, PBEsol DFPT electron–phonon coupling with its ground state and iterative Boltzmann mobilities (16 atoms, 3×3×3 q-mesh, k-meshes up to 36×36×36 near the band edge, bands with spin–orbit coupling): 16 h on 60 vCPUs (AMD EPYC).", "ABINIT, PBEsol DFPT electron–phonon coupling with its ground state and iterative Boltzmann mobilities, unfinished (16 atoms, 3×3×3 q-mesh, bands with spin–orbit coupling): 20 h on 60 vCPUs (AMD EPYC)."]}}